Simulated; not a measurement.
{"formula": "Y3Se2S", "space_group": "Immm", "property": "optical response and colour of a metal", "method": {"name": "r²SCAN", "program": "dft", "known_error": "In our tests on 21 metals, its reflectance near 633 nm missed the measured one by 4 percentage points in the median, but by 19 to 28 in copper, TiN and AuAl₂, and in an earlier test by 38 in VN."}, "notes": ["The spectrum is that of independent particles, without local fields or spin–orbit coupling. The free electrons' damping isn't calculated, but taken as 0.1 eV. The transitions between bands are smeared by 0.1 eV, and their lifetimes, which would smooth peaks and dips, are left out.", "A reflectance is a flat surface's at normal incidence, and the colour is that of its mirror reflection in daylight. They and ε are means over polarisations. The film is free-standing and has that mean ε, and the sunlight is AM1.5G. The sphere is far smaller than the wavelength, and a value for a range is a mean over photon energy.", "The lowest plasmon is taken as the first energy at which ε₁ rises through zero with an ε₂ under 2, or under 5 if that zero is sharp. The strongest peak of energy loss can lie far higher."], "structure": {"cell": {"a": 4.011, "b": 5.667, "c": 12.133}, "sites": [["Y", "2a", 0, 0, 0], ["Y", "4i", 0, 0, 0.3486], ["Se", "4j", 0.5, 0, 0.1715], ["S", "2d", 0.5, 0, 0.5]], "relaxed_in": "r²SCAN", "starting_structure": "a calculated one from the Alexandria database"}, "values": {"unscreened_plasma_energy_of_free_electrons_eV": 5.24, "least_unscreened_plasma_energy_over_polarisations_eV": 3.54, "polarisation_of_plasmon_and_onset": "along b", "lowest_plasmon_eV": 2.79, "interband_onset_eV": null, "width_of_clear_window_above_plasmon_eV": 0.0, "reflectance_percent": {"450 nm": 27, "550 nm": 62, "633 nm": 73, "650 nm": 75}, "permittivity_at_633_nm": {"ε1": -6.4, "ε2": 3.6}, "interband_ε2": {"0.5 eV": 27, "0.75 eV": 29, "1 eV": 21, "1.25 eV": 9.6, "1.5 eV": 6.3, "2 eV": 3.1, "3 eV": 1.5, "5 eV": 5.2}, "plasmonic_quality_−ε1/ε2_at_633_nm": 1.8, "colour_CIELAB": {"L*": 83, "a*": -2, "b*": 37, "C*": 37}, "sunlight_absorbed_by_an_opaque_piece_percent": 32, "daylight_through_a_10_nm_film_percent": 70, "width_of_hyperbolic_range_eV": 0.0, "absorption_of_a_small_sphere_in_water_um2_per_um3": {"400 to 700 nm": 54, "700 to 1350 nm": 5.0}, "mean_interband_ε2_from_800_to_2500_nm": 19}, "ground_state": {"method": "r²SCAN", "program": "dft", "energy_above_hull_meV_per_atom": 14, "magnetic_order": "none"}, "notes_on_the_results": {"notes": ["The free electrons' plasma energy is 5.24 eV (5.5 along a, 6.3 along b and 3.5 along c). The plasmon is given for light polarised along b, where the crystal conducts best. With the transitions between bands, the lowest plasmon lies at 2.79 eV, where that polarisation's ε₁ rises through zero and ε₂, with the free electrons' part, is 1.3. By axis, the lowest plasmons are: 2.86 eV along a, 2.79 eV along b and none under 8 eV (a zero at 0.46 eV is too damped) along c.", "Up to 8 eV, the mean ε₂ of the transitions between bands has a local peak of 8.0 at 6.5 eV. For light polarised along b, the ε₂ of the transitions between bands is already over 1 at 0.3 eV, the lowest energy that is looked at, so no onset is given. It is over 1 at the plasmon, so no clear window, in which it would stay under 1, opens there.", "At 633 nm, by axis, ε is −6.0 + 3.2i along a, −6.2 + 2.0i along b and −7.0 + 5.6i along c. Depending on the polarisation, it reflects 72% along a, 81% along b and 67% along c, a contrast of 14 points.", "Between 0.5 and 5 eV, a small sphere of it in water absorbs with its most prominent peak at 2.27 eV, where its cross-section for each volume is 100 μm² per μm³ and ε is −3.2 + 1.6i for the polarisation that absorbs most. The sphere's plasmon needs ε₁ near −3.5 and a small ε₂.", "From 7.53 eV to 7.84 eV, ε₁ is negative for one polarisation and positive for another, and that is the widest of several such stretches. But to count as hyperbolic it has to be larger in size than ε₂ in both, and no such range is 0.05 eV wide. Within that stretch it comes nearest at 7.68 eV, where ε is 0.47 + 6.9i along a, 0.04 + 6.6i along b and −0.49 + 7.1i along c."]}, "run_times": {"this_property": ["r²SCAN single point with independent-particle optics (6 atoms, 480 k-points, 55 empty bands): 45 min on 4 vCPUs (AMD EPYC)."]}}